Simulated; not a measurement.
{"material": "amorphous Si₉₀N₁₀ at 2.528 g/cm³", "family": "covalent amorphous films", "design": {"base": "Si", "second": "N", "second_percent": 10, "third": null, "third_percent": 0, "fourth": null, "fourth_percent": 0, "packing": 105}, "nominal_atomic_percent": {"N": 10.0, "Si": 90.0}, "method": "One cell of this glass, which learned potentials quenched from the melt and DFT then relaxed. One cell's values scatter about the glass's. Springs hindered gas molecules from forming while it was hot, and where there is Si they also hinder any O from bonding to C or H. The density is an input. So fast a quench leaves far more dangling bonds than a real film has, and the composition may really crystallise or unmix. VASP then calculated the cells in r²SCAN+rVV10 at one k-point, without spin. A cell counts as relaxed if no force is over 0.15 eV/Å. A learned potential proposes how the ions follow a strain or a field, and directions in which it slides are pinned. That can leave one cell's modulus a fifth too high. The moduli are Voigt's averages, an upper bound. Neighbours are counted within 0.4 Å of the sum of their covalent radii but not across four-membered rings, and their means are over the atoms other than hydrogen. The mean bond length averages each kind of bond's median, and leaves out bonds to hydrogen. The formation energy is from the elements' crystals and molecules, whose runs had their own cutoff and k-meshes, with no correction. The electrons' responses are plain r²SCAN's. The spectrum is of independent electrons on a finer mesh, with the empty bands raised by HSE06's shift. The index is at 633 nm, from ε∞ in a finite field, with that spectrum's dispersion. A defect's absorption can pull a cell's index below √ε∞.", "check_against_measurements": {"summary": "Against measurements on deposited films, at their measured densities, this method's mean error, and its root-mean-square error in a change, were: Young's modulus 15% high and 31% (9 cases, and 4 with no value); index 31% high and 76% (10 cases, and 7 with no value); dielectric constant κ 4% low and 23% (13 cases, and 1 with no value). Over amorphous materials of all sorts, they were 1% high and 2% for 50 bond lengths, and 1% high and 13% for 53 coordination numbers. The index did no better than predicting no change. No formation energy or thermal conductivity was compared.", "properties": {"Young's modulus": {"bar": "missed, with an error in a change of 31%, against a bar of 22% and 143% for predicting no change", "least_change_taken_as_resolved": "37%"}, "dielectric constant κ": {"bar": "missed, with an error in a change of 23%, against a bar of 15% and 40% for predicting no change", "least_change_taken_as_resolved": "27%"}, "mean bond length": {"bar": "missed, with an error in a change of 2.7% among films, against a bar of 2% and 22% for predicting no change", "least_change_taken_as_resolved": "4%"}, "mean coordination number": {"bar": "missed, with an error in a change of 13% (15% among films), against a bar of 10% and 69% for predicting no change", "least_change_taken_as_resolved": "17%"}}, "failed": {"refractive index": "an error in a change of 76%, against a bar of 3.5% and 18% for predicting no change"}}, "atoms_in_the_cell": {"N": 10, "Si": 90}, "density_g_per_cm3": 2.528, "youngs_modulus_gpa": 125.15, "mean_coordination": 3.92, "mean_bond_length_angstrom": 2.25, "formation_energy_ev_per_atom": 0.103, "pressure_gpa": 2.876, "bulk_modulus_gpa": 88.678, "shear_modulus_gpa": 49.475, "hse06_gap_between_levels_at_gamma_ev": 0.457, "failures": ["It gave no response to a field. Its gap in r²SCAN is under 0.25 eV, which is too narrow for a finite field."], "structure_from_the_learned_potential": {"cubic_cell_side_angstrom": 12.056, "positions_angstrom": {"N": [[0.338, 9.513, 5.292], [1.097, 9.626, 2.595], [1.365, 9.362, 11.763], [1.053, 6.79, 0.648], [11.809, 7.534, 10.372], [10.762, 8.211, 3.574], [10.561, 8.22, 0.665], [2.51, 11.579, 0.906], [3.777, 5.023, 6.009], [10.908, 5.353, 0.088]], "Si": [[6.635, 11.641, 9.61], [4.735, 5.393, 10.233], [11.687, 4.489, 8.822], [3.929, 7.586, 10.454], [10.417, 3.238, 2.941], [4.64, 0.732, 8.87], [1.18, 6.221, 4.108], [3.689, 8.547, 8.307], [7.597, 3.106, 9.026], [5.289, 3.009, 3.591], [7.942, 2.133, 6.912], [9.24, 10.683, 6.014], [11.613, 1.61, 4.195], [4.549, 6.446, 2.948], [8.698, 11.56, 3.903], [11.937, 6.789, 8.802], [2.678, 1.058, 5.902], [9.811, 3.452, 9.742], [3.867, 8.328, 1.779], [5.105, 10.165, 5.057], [0.193, 10.565, 8.659], [11.553, 6.94, 11.99], [3.479, 6.375, 4.962], [8.814, 10.33, 10.016], [1.302, 5.52, 1.808], [1.657, 2.488, 4.385], [10.484, 7.597, 7.167], [6.398, 0.792, 5.82], [2.403, 5.06, 7.088], [10.483, 1.54, 10.795], [11.312, 9.69, 6.639], [2.042, 11.869, 9.264], [6.849, 1.139, 3.393], [10.863, 11.735, 3.174], [3.2, 3.719, 10.689], [7.211, 7.405, 0.193], [11.775, 9.647, 3.671], [11.37, 1.672, 6.55], [6.744, 7.447, 5.759], [2.337, 0.612, 11.582], [1.787, 3.569, 8.803], [4.64, 1.889, 6.795], [9.404, 5.008, 11.336], [3.597, 10.836, 7.735], [0.871, 4.389, 5.464], [11.351, 11.782, 0.915], [9.52, 5.121, 3.995], [7.929, 4.327, 0.915], [2.255, 7.912, 0.106], [3.248, 11.398, 4.403], [6.598, 7.349, 3.463], [6.934, 5.342, 6.658], [4.545, 8.122, 6.123], [9.538, 0.53, 7.296], [4.949, 4.526, 1.86], [6.681, 5.246, 8.962], [11.012, 3.968, 6.691], [2.882, 4.053, 0.976], [6.07, 5.367, 0.074], [2.575, 9.363, 3.508], [1.604, 8.313, 5.393], [0.112, 9.238, 10.531], [3.149, 2.462, 2.655], [9.718, 8.055, 2.186], [1.832, 7.318, 7.572], [0.273, 1.822, 0.103], [8.301, 9.894, 2.364], [7.627, 9.234, 6.945], [8.436, 2.361, 2.063], [10.381, 9.803, 11.904], [8.794, 4.146, 5.993], [10.946, 6.886, 4.728], [1.185, 10.457, 1.064], [11.655, 4.077, 1.1], [8.118, 10.888, 0.26], [6.825, 1.669, 10.719], [8.799, 8.355, 8.733], [5.845, 10.933, 11.717], [8.107, 6.676, 10.206], [5.644, 11.725, 1.888], [8.271, 6.254, 2.281], [5.323, 8.711, 11.993], [6.062, 9.623, 2.983], [5.142, 3.979, 5.826], [6.015, 10.923, 7.141], [3.439, 0.209, 2.223], [8.616, 1.11, 0.116], [10.396, 11.844, 9.297], [4.367, 1.731, 10.971], [1.354, 1.484, 7.777]]}}, "structure_relaxed_by_dft": {"cubic_cell_side_angstrom": 12.056, "positions_angstrom": {"N": [[0.373, 9.507, 5.271], [1.079, 9.603, 2.559], [1.344, 9.364, 11.737], [1.041, 6.813, 0.677], [11.806, 7.531, 10.377], [10.739, 8.218, 3.57], [10.545, 8.219, 0.665], [2.522, 11.558, 0.888], [3.748, 5.024, 5.995], [10.925, 5.337, 0.1]], "Si": [[6.691, 11.665, 9.689], [4.77, 5.385, 10.262], [11.728, 4.477, 8.877], [3.888, 7.553, 10.426], [10.396, 3.199, 2.948], [4.723, 0.622, 8.81], [1.156, 6.208, 4.138], [3.669, 8.538, 8.305], [7.606, 3.113, 9.042], [5.279, 3.01, 3.58], [7.921, 2.099, 6.947], [9.21, 10.674, 5.987], [11.651, 1.616, 4.2], [4.523, 6.478, 2.926], [8.713, 11.568, 3.854], [11.956, 6.77, 8.819], [2.669, 1.055, 5.879], [9.808, 3.477, 9.747], [3.883, 8.361, 1.742], [5.089, 10.171, 5.027], [0.178, 10.559, 8.64], [11.548, 6.939, 12.0], [3.462, 6.382, 4.949], [8.783, 10.387, 9.957], [1.294, 5.53, 1.822], [1.678, 2.534, 4.395], [10.534, 7.632, 7.191], [6.382, 0.793, 5.809], [2.396, 5.05, 7.117], [10.52, 1.575, 10.775], [11.322, 9.719, 6.598], [2.009, 11.873, 9.232], [6.851, 1.121, 3.4], [10.899, 11.743, 3.198], [3.276, 3.681, 10.695], [7.21, 7.491, 0.222], [11.775, 9.644, 3.66], [11.361, 1.696, 6.545], [6.703, 7.436, 5.75], [2.377, 0.589, 11.556], [1.83, 3.547, 8.816], [4.626, 1.882, 6.791], [9.405, 5.014, 11.35], [3.528, 10.791, 7.698], [0.848, 4.401, 5.511], [11.366, 11.81, 0.947], [9.543, 5.055, 4.078], [7.932, 4.358, 0.926], [2.244, 7.914, 0.101], [3.241, 11.407, 4.367], [6.598, 7.338, 3.437], [6.897, 5.334, 6.669], [4.493, 8.144, 6.097], [9.544, 0.516, 7.291], [4.938, 4.556, 1.857], [6.686, 5.256, 8.974], [10.994, 3.99, 6.755], [2.875, 4.061, 0.976], [6.086, 5.436, 0.118], [2.57, 9.381, 3.462], [1.653, 8.299, 5.379], [0.087, 9.24, 10.517], [3.134, 2.468, 2.645], [9.675, 8.025, 2.181], [1.818, 7.317, 7.572], [0.31, 1.823, 0.101], [8.312, 9.88, 2.326], [7.564, 9.229, 6.973], [8.41, 2.355, 2.058], [10.395, 9.812, 11.946], [8.774, 4.112, 6.056], [10.906, 6.908, 4.736], [1.184, 10.452, 1.042], [11.661, 4.067, 1.139], [8.17, 10.898, 0.242], [6.873, 1.699, 10.774], [8.784, 8.34, 8.735], [5.86, 10.92, 11.728], [8.095, 6.694, 10.244], [5.631, 11.728, 1.891], [8.318, 6.172, 2.414], [5.295, 8.708, 11.912], [6.107, 9.628, 2.96], [5.107, 3.963, 5.824], [5.942, 10.937, 7.068], [3.439, 0.222, 2.208], [8.671, 1.122, 0.126], [10.415, 11.865, 9.297], [4.431, 1.654, 10.926], [1.344, 1.495, 7.748]]}}, "run_times": ["melt and quenches on learned NEPs in LAMMPS, and an anneal on PET-MAD-S 1.6, 6 runs (100 atoms): 2,035 to 5,543 s each on 4 vCPUs (AMD EPYC, Intel Xeon).", "r²SCAN+rVV10 relaxation in VASP, 6 runs (100 atoms): 343 to 865 s each on 16 vCPUs (AMD EPYC, Intel Xeon).", "r²SCAN response to a field in VASP, 2 runs (100 atoms): 2,113 to 2,628 s each on 16 vCPUs (AMD EPYC).", "r²SCAN+rVV10 force constants in VASP, 2 runs (100 atoms): 500 to 930 s each on 16 vCPUs (AMD EPYC, Intel Xeon).", "r²SCAN+rVV10 elastic constants in VASP, 6 runs (100 atoms): 803 to 1,310 s each on 16 vCPUs (AMD EPYC, Intel Xeon).", "HSE06 levels in VASP, 4 runs (100 atoms): 110 to 147 s each on 16 vCPUs (AMD EPYC, Intel Xeon).", "r²SCAN optical spectrum in VASP, 4 runs (100 atoms): 371 to 936 s each on 16 vCPUs (AMD EPYC, Intel Xeon).", "r²SCAN response to a field in VASP, with no result, 2 runs: 62 to 81 s each on 16 vCPUs (AMD EPYC, Intel Xeon)."]}